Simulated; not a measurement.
{"property": "XPS core-level shifts at a defect", "host": "monoclinic ZrO₂", "formula": "ZrO2", "space_group": "P2_1/c", "defect": "F on a site of O next to Ge on a site of Zr", "symbol": "F_O–Ge_Zr(-1)", "charge": -1, "series": ["Core-level shifts of F in monoclinic ZrO₂", "Core-level shifts of Ge in monoclinic ZrO₂", "Core-level shifts of the host's atoms around a guest on a site of O next to Ge on a site of Zr in monoclinic ZrO₂"], "method": "Every value is calculated by DFT, and not measured, in the plane-wave PAW program VASP 6.6.1. The cell has 144 sites, on a lattice from r²SCAN in our DFT code, with one mean-value k-point, a cutoff of 410 eV, a finer grid for the density than usual and the PAW files F, Ge_d_GW, O and Zr_sv. The start is the lowest state of this charge in an earlier search of many sites, shapes and spins, in r²SCAN and HSE06. Its relaxation is in the meta-GGA r²SCAN, as a closed shell. That state's bonds, charges and core levels are used to choose at most three atoms, within 5.5 Å of the defect. On that structure, r²SCAN, the screened hybrid HSE06 and the GGA PBEsol give each one's binding energy as the difference of two total energies (ΔSCF), without and with a whole core hole. Its electron leaves the cell, the valence electrons relax, and the atoms and the other core electrons are held. The hole has no spin, and there is no spin–orbit coupling. Such an energy holds a constant of the PAW file, so only its shift is given, from a reference in the same supercell. Our own code aligns each cell with the perfect one by its far atoms' core levels, and takes out the potential of a charged defect's images, as Kumagai and Oba's point charges (Phys. Rev. B 89, 195205) in the crystal's calculated static permittivity. Bader charges are from critic2, with the smooth valence density summed in the whole density's basins, so they can differ from all-electron ones. The warm-ups start from neutral atoms' density, which in a charged cell draws a harmless warning from VASP's mixer (BRMIX).", "definitions": "A positive shift is to a higher binding energy. It's that between two peaks of one sample, with one Fermi level, in the limit of few defects. A defect that moves the Fermi level also moves all the peaks together, which isn't counted. A charged defect's own potential is counted, with no screening by free carriers or by a nearby defect of the other sign. The initial-state part is from the Kohn–Sham core level in the ground state, and the screening part is the rest, which is negative where the electrons screen the hole better than at the reference. The final state is the one that an SCF with a closed shell reached, and there are no satellites, widths or intensities. Few atoms lie beside a dilute defect, so a shift doesn't show that its peak could be seen. A small v is a vacancy.", "lab_check": "This method missed its lab check, whose mark was a mean miss of 25%. On 36 shifts of a host's atom with one or two known bonds changed, r²SCAN's mean miss was 0.63 eV, or 56% of the measured shifts' mean size (59% in HSE06 and 52% in PBEsol). Of the 34 that were measured at 0.3 eV or more, it gave 33 the right sign and 1 almost no shift, but it gave the smaller shift of Si–H in silicon the wrong sign. All are lines of O, C, Si, Ge or As, so no metal's line was checked, and none was measured at a lone defect in a bulk crystal. They are of the same bond at a surface, at an interface or in a film, where its strain, screening and charge differ. Our shift was too large in 13 of the 14 where our defect was charged (mostly O–H), and too small in 15 of the 22 where it was neutral. On 6 shifts between two forms of a guest, mostly in heavily doped or implanted samples, r²SCAN's mean miss was 2.55 eV (89%), with every sign right. Most of that miss is from two shifts in SiO₂ between forms of opposite charge, which it made about 2.5 times too large.", "known_error": "In our tests in r²SCAN, a cell about twice as large moved 35 shifts at 16 charged defects by a mean 0.02 eV (1.5% of their mean size) and at most 0.08, and 12 shifts at 6 neutral ones by a mean 0.04 eV (6%) and at most 0.15, at a deep defect in silicon. A cutoff of 600 eV with harder PAW files for the light elements moved 20 shifts by a mean 0.01 eV (0.7%). Like atoms' core levels in the perfect cells differ by up to 0.04 eV, and mostly by under 0.01, so a shift of under 0.1 eV means little. Searching 61 defects again, with three times the random moves, found a lower state at 7 of their 183 stable charges (4%).", "lines": [{"line": "F 1s", "atom": "F1", "which": "the defect's own F", "neighbours_in_r²SCAN": "2 Zr at 2.08 to 2.21 Å, 1 Ge at 2.38 Å and 1 O at 2.47 Å", "Bader_charge_in_r²SCAN_e": -0.79, "against": "the line of F_O(+1) in the same crystal", "shift_eV": {"r²SCAN": -1.22, "HSE06": -1.26, "PBEsol": -1.11}, "agreement_between_methods": "The three methods agree on the sign. They span 0.15 eV, or 13% of their mean size.", "parts_in_r²SCAN_eV": {"initial_state": -0.99, "screening": -0.23}, "alignment_and_images_included_in_r²SCAN_eV": -0.4, "reference_sites_in_r²SCAN": [{"neighbours": "3 Zr at 2.17 to 2.30 Å and 6 O at 2.50 to 2.80 Å", "Bader_charge_e": -0.81}]}, {"line": "Ge 2p", "atom": "Ge2", "which": "the defect's own Ge", "neighbours_in_r²SCAN": "4 O at 1.93 to 2.39 Å and 1 F at 2.38 Å", "Bader_charge_in_r²SCAN_e": 1.45, "against": "the line of Ge_Zr(0) in the same crystal", "shift_eV": {"r²SCAN": -1.72, "HSE06": -1.78, "PBEsol": -1.54}, "agreement_between_methods": "The three methods agree on the sign. They span 0.24 eV, or 14% of their mean size.", "parts_in_r²SCAN_eV": {"initial_state": -1.77, "screening": 0.05}, "alignment_and_images_included_in_r²SCAN_eV": -0.14, "reference_sites_in_r²SCAN": [{"neighbours": "6 O at 1.86 to 2.18 Å", "Bader_charge_e": 2.47}]}, {"line": "Zr 3d", "atom": "Zr7", "which": "the Zr whose bonds the defect changes most, or one of several such, which is on or near a site of its own, 2.2 Å from the nearest part of the defect", "neighbours_in_r²SCAN": "6 O at 2.05 to 2.25 Å and 1 F at 2.21 Å", "Bader_charge_in_r²SCAN_e": 2.67, "against": "the line of Zr in the perfect crystal", "shift_eV": {"r²SCAN": -0.12, "HSE06": -0.09, "PBEsol": -0.11}, "agreement_between_methods": "The three methods don't settle the sign, as at least one is within 0.1 eV of zero. They span 0.03 eV, or 28% of their mean size.", "parts_in_r²SCAN_eV": {"initial_state": -0.08, "screening": -0.04}, "alignment_and_images_included_in_r²SCAN_eV": -0.23, "reference_sites_in_r²SCAN": [{"neighbours": "7 O at 2.05 to 2.27 Å", "Bader_charge_e": 2.67}]}], "structure_in_r²SCAN": {"shape": "One F lies on a 3-fold site of O, with 2 Zr at 2.08 to 2.21 Å, 1 Ge at 2.38 Å and 1 O at 2.47 Å. One Ge lies 0.32 Å from a 7-fold site of Zr, with 4 O at 1.93 to 2.39 Å and 1 F at 2.38 Å. Those two atoms are 2.38 Å apart. The site of O that holds F is of kind 2 of 2, which has 3 Zr at 2.05 to 2.16 Å in the perfect crystal.", "largest_force_eV_per_Å": 0.03, "triplet_above_the_closed_shell_at_this_structure_and_k_point_eV": 2.63, "nearest_and_most_shifted_atoms": {"columns": "atom, x, y and z (Å from the defect's middle), Bader charge (e), and initial-state shift (eV; F 1s, Ge 2p, O 1s and Zr 3d) from its own site in the perfect crystal, or for one of the defect's own atoms from its reference", "rows": ["F1 -0.589 -0.920 0.472 -0.79 -0.99", "Ge2 0.589 0.920 -0.472 +1.45 -1.77", "O3 -1.071 1.883 -0.656 -1.31 -0.02", "O4 -0.086 0.040 -2.216 -1.30 -0.13", "Zr5 -2.346 -1.990 0.158 +2.67 +0.00", "O6 1.796 2.302 -1.524 -1.34 -0.05", "Zr7 0.291 -1.502 2.418 +2.67 -0.08", "O8 1.441 2.319 1.270 -1.32 -0.52", "O9 -1.484 -2.608 2.046 -1.31 -0.20", "O10 2.437 -0.538 -1.415 -1.33 -0.65", "O11 1.897 -0.508 1.546 -1.31 -0.62", "O12 -1.068 -3.416 -0.559 -1.31 -0.09", "O13 -0.945 0.002 3.071 -1.31 -0.12", "O14 -2.895 -0.451 -1.242 -1.37 -0.06", "O15 -3.323 -0.376 1.382 -1.37 -0.06", "O16 1.312 -3.053 1.148 -1.36 -0.17", "Zr17 1.133 -1.454 -2.891 +2.65 -0.28", "Zr18 2.862 -1.856 0.141 +2.67 -0.25", "O19 1.716 -2.995 -1.478 -1.36 -0.24", "O20 3.784 2.554 2.030 -1.30 -0.31", "O21 3.717 -2.644 2.034 -1.30 -0.25"]}, "references": {"F_O(+1)": "One F lies on a 3-fold site of O, with 3 Zr at 2.17 to 2.30 Å and 6 O at 2.50 to 2.80 Å. The site of O that holds F is of kind 2 of 2, which has 3 Zr at 2.05 to 2.16 Å in the perfect crystal.", "Ge_Zr(0)": "One Ge lies on a 7-fold site of Zr, with 6 O at 1.86 to 2.18 Å."}, "primitive_cell_Å": ["5.1534 0.0000 -0.0098", "0.0000 5.2249 0.0000", "-0.8617 0.0000 5.2606"], "supercell_matrix": [[-1, -2, -1], [1, -2, 1], [-2, 1, 1]], "nearest_image_Å": 12.5}, "run_times": ["r²SCAN relaxation in VASP, with core levels and a triplet's single point, 3 runs (144 atoms): 1,153 to 1,751 s each on 16 vCPUs (AMD EPYC, Intel Xeon).", "r²SCAN relaxation of the perfect cell in VASP, with core levels (144 atoms): 244 s on 16 vCPUs (Intel Xeon).", "r²SCAN single point in VASP, and its Bader charges in critic2, 4 runs (144 atoms): 326 to 491 s each on 16 vCPUs (AMD EPYC, Intel Xeon).", "r²SCAN single points without a core hole and with each, in VASP, from a semilocal warm-up, 5 runs (144 atoms): 432 to 2,849 s each on 16 vCPUs (AMD EPYC, Intel Xeon).", "HSE06 single point without a core hole, in VASP, from a semilocal warm-up, 4 runs (144 atoms): 681 to 1,024 s each on 16 vCPUs (AMD EPYC, Intel Xeon).", "HSE06 single point with a core hole, in VASP, from a semilocal warm-up, 8 runs (144 atoms): 877 to 1,325 s each on 16 vCPUs (AMD EPYC, Intel Xeon).", "PBEsol single points without a core hole and with each, in VASP, from a semilocal warm-up, 5 runs (144 atoms): 218 to 958 s each on 16 vCPUs (AMD EPYC, Intel Xeon).", "PBEsol single point without a core hole, in VASP, from a semilocal warm-up (144 atoms): 203 s on 16 vCPUs (AMD EPYC)."]}